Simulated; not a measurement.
{"formula": "SrCa2PbS4", "space_group": "Imma", "property": "relaxed structure and formation energy", "method": {"name": "r²SCAN+rVV10", "program": "dft"}, "notes": ["A learned potential took the relaxation's first steps, and DFT finished it. No distortion of lower symmetry was looked for, except any that an order of spins or orbitals brings, so the crystal may be unstable against one.", "The values with spin–orbit coupling rest on a further run, with no atom moved. All the others leave it out. In our tests on four compounds of Pb, formation energies lay 0.12 eV per atom below measured enthalpies on average without the coupling, and 0.03 below with it.", "The hull is built from a list of measured and predicted phases of these elements, in the same method. Most of those were relaxed by a learned potential and then loosely by DFT, which in a few left the potential's cell as it was.", "Without spin–orbit coupling, which lowers free atoms of Tl, Pb, Bi and Po, the cohesive energy is too high.", "A label such as Ca1 counts that element's sites, in the structure's order.", "Our list of phases has no other structure of this formula, so none was compared.", "The gap in r²SCAN+rVV10 is typically 20 to 30% too narrow, by our tests.", "With spin–orbit coupling a gap in r²SCAN+rVV10 is usually too narrow, so it needn't be nearer the real one than the gap without."], "structure": {"cell": {"a": 8.236, "b": 8.27, "c": 11.67}, "sites": [["Sr", "4a", 0, 0, 0], ["Ca", "4b", 0, 0, 0.5], ["Ca", "4c", 0.25, 0.25, 0.25], ["Pb", "4d", 0.25, 0.25, 0.75], ["S", "8h", 0, 0.0108, 0.2548], ["S", "8i", 0.2407, 0.25, 0.4948]], "relaxed_in": "r²SCAN+rVV10", "before_relaxation": {"source": "a calculated one from the Alexandria database", "space_group": "Imma", "cell": {"a": 8.302, "b": 8.332, "c": 11.764}, "sites": [["Sr", "4a", 0, 0, 0], ["Ca", "4b", 0, 0, 0.5], ["Ca", "4c", 0.25, 0.25, 0.25], ["Pb", "4d", 0.25, 0.25, 0.75], ["S", "8h", 0, 0.0113, 0.2548], ["S", "8i", 0.2409, 0.25, 0.4946]]}}, "values": {"formation_energy_eV_per_atom": -2.017, "energy_above_hull_meV_per_atom": 21, "cohesive_energy_eV_per_atom": 4.74, "band_gap_eV": 2.67, "gap_is_direct": false, "least_direct_gap_eV": 2.91, "density_g_per_cm3": 4.21, "volume_Å3_per_atom": 24.84, "magnetic_order": "none", "formation_energy_with_spin_orbit_eV_per_atom": -1.985, "band_gap_with_spin_orbit_eV": 2.51, "least_direct_gap_with_spin_orbit_eV": 2.51, "dimensions_of_bonding": 3, "is_polar": false, "nearest_neighbours_Å": {"Ca–S": 2.86, "Sr–S": 2.97, "Pb–S": 2.98}, "neighbours": {"Sr": "6 S (4 at 2.97 and 2 at 2.98 Å) [SrS₆ octahedron]", "Ca1": "6 S (2 at 2.86 and 4 at 2.87 Å) [CaS₆ octahedron]", "Ca2": "6 S at 2.86 Å [CaS₆ octahedron]", "Pb": "6 S at 2.98 Å [PbS₆ octahedron]", "S1": "3 Ca at 2.86 Å, 1 Sr at 2.98 Å and 2 Pb at 2.98 Å", "S2": "3 Ca (1 at 2.86 and 2 at 2.87 Å), 2 Sr at 2.97 Å and 1 Pb at 2.98 Å"}, "lowest_mixture_of_other_formulas": [{"formula": "CaS", "space_group": "Fm-3m", "share_of_atoms": 0.5, "formation_energy_eV_per_atom": -2.485, "structure_is_from": "the Materials Project"}, {"formula": "SrPbS2", "space_group": "P4/mmm", "share_of_atoms": 0.5, "formation_energy_eV_per_atom": -1.591, "structure_is_from": "OQMD"}], "energy_above_that_mixture_meV_per_atom": 21}, "notes_on_the_results": {"notes": ["Through its 6 S, Sr shares edges with 2 Sr, 6 Ca and 4 Pb, and corners with 6 Ca. Through its 6 S, Ca1 shares edges with 2 Sr, 6 Ca and 4 Pb, and corners with 6 Sr. Through its 6 S, Ca2 shares edges with 4 Sr, 6 Ca and 2 Pb, and corners with 6 Pb. Through its 6 S, Pb shares edges with 4 Sr, 6 Ca and 2 Pb, and corners with 6 Ca.", "The formation energy is relative to fcc Sr (ferromagnetic in r²SCAN+rVV10, unlike the real metal; the moments lower that metal by about 8 meV per Sr atom), fcc Ca, fcc Pb and orthorhombic S₈.", "No moments survive from a start with parallel spins.", "The band gap is indirect, from the zone-boundary point k = (0, 0.5, 0.5) to Γ. The least direct gap lies at the zone-boundary point k = (0, 0.5, 0.5). Here k is in the reciprocal axes of the conventional cell."], "on_the_method": {"known_error": "On compounds with a large volume per atom in our tests, it missed measured formation enthalpies by 0.06 eV per atom and volumes by 1.7% on average. Its competing phases and elements may have used any of our builds. Put on one zero, their energies agreed within 0.13 meV per atom in nine of ten, but about one magnetic run in fifty ended in another state."}}, "run_times": {"relaxation_and_ground_state": ["The learned potential PET-MAD, first guess at the structure, which DFT may not use (16 atoms): 12 s on 4 vCPUs (Intel Xeon).", "r²SCAN+rVV10 single point, 2 runs (16 atoms): 15 s (3×3×3 k-mesh, spin-polarised) and 16 s (16 k-points) on 4 vCPUs.", "r²SCAN+rVV10 relaxation, 2 runs (16 atoms): 7 s (3×3×3 k-mesh, 5 steps) and 9 s (5×5×5 k-mesh, 2 steps) on 16 vCPUs (Intel Xeon).", "r²SCAN+rVV10 single point with band energies, 2 runs (16 atoms, 3×3×3 k-mesh): 8 s (bands at 31 k-points) and 14 s (bands at 55 k-points) on 16 vCPUs (Intel Xeon).", "r²SCAN+rVV10 single point with band energies (16 atoms, 3×3×3 k-mesh, bands at 11 k-points): 13 s on 4 vCPUs (AMD EPYC).", "r²SCAN+rVV10+SOC single point with band energies, 2 runs (16 atoms, 16 k-points): 12 s (bands at 10 k-points) and 22 s (with a search for the band edges over many further k-points) on 16 vCPUs (Intel Xeon).", "Together these used 23 vCPU-minutes."]}}